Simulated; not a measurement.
{"formula": "CrSn2F6", "space_group": "C2/c", "property": "magnetic ordering temperature, exchange couplings and magnons", "method": {"name": "r²SCAN+U+rVV10 (U = 1 eV on Cr) fit to collinear orders' energies, with a classical Monte Carlo", "program": "The DFT code and UppASD 6.0.2", "known_error": "On oxides and fluorides with a U it was mostly too low, and came within a quarter of the measured ordering temperature for 7 of 9 in our first test but only 1 of 11 in a second, where it gave 0.1 to 2 times the measured one, and it was far too high for a ferromagnetic iodide."}, "notes": ["These values belong to the calculated collinear order, which may well not be the real one, and another order would have others.", "The couplings are from the energies of collinear orders, with the relaxed crystal held. 14 runs were made, in cells of up to 36 atoms. The k-meshes have 16 to 36 points.", "The model leaves out anisotropy, which can hold a collinear order against a small gain.", "The Curie–Weiss temperature is much rougher than an ordering temperature, and can have the wrong sign where couplings compete.", "A coupling's neighbours are the number of such pairs that an atom of its first site has, on average.", "With the same couplings, quantum spins S would have mean-field and Curie–Weiss temperatures (S + 1)/S times as large as these classical ones.", "With a U the couplings and magnons may still be too strong. Classical spins order too low, which can hide that in the temperature.", "The values leave out spin–orbit coupling.", "The remaining notes are on the crystal's structure and ground state.", "In our tests on five chlorides and bromides, the gap in r²SCAN with a U was up to 1.5 eV too narrow. We have tested no fluoride, whose gap may be several eV too narrow.", "r²SCAN+U+rVV10 can choose the wrong magnetic order, or give one to a crystal that really has none."], "caution": "Some of these results are doubtful; see the notes after them.", "structure": {"cell": {"a": 9.343, "b": 11.368, "c": 5.104, "beta": 104.04}, "sites": [["Cr", "4e", 0, 0.0881, 0.25], ["Sn", "8f", 0.1514, 0.3778, 0.0975], ["F", "8f", 0.1121, 0.3264, 0.4668], ["F", "8f", 0.1288, 0.0616, 0.6109], ["F", "8f", 0.1439, 0.1913, 0.0618]], "relaxed_in": "r²SCAN+U+rVV10 (U = 1 eV on Cr)", "starting_structure": "a calculated one from the Alexandria database"}, "values": {"curie_temperature_K": null, "mean_field_temperature_K": null, "curie_weiss_temperature_K": 0.44, "model_keeps_the_order": false, "magnon_bandwidth_meV": null, "mean_spins_with_what_they_induce_μB": {"Cr": 4.0}, "chief_couplings": [{"pair": "Cr–Cr", "distance_Å": 3.24, "neighbours": 2, "J_meV": 0.19}, {"pair": "Cr–Cr", "distance_Å": 5.1, "neighbours": 2, "J_meV": -0.02}, {"pair": "Cr–Cr", "distance_Å": 6.01, "neighbours": 2, "J_meV": -0.03}, {"pair": "Cr–Cr", "distance_Å": 6.9, "neighbours": 2, "J_meV": -0.06}, {"pair": "Cr–Cr", "distance_Å": 7.36, "neighbours": 4, "J_meV": -0.01}]}, "ground_state": {"method": "r²SCAN+U+rVV10", "program": "dft", "energy_above_hull_meV_per_atom": 127, "magnetic_order": "ferromagnetic", "kind_of_order_is_decided_in_this_method": false}, "notes_on_the_results": {"notes": ["They are fitted to E = −Σ J e·e over pairs of unit vectors, so a positive J favours parallel spins. There are 5 couplings, out to 7.4 Å, which take in those of longer bonds. The fit misses the energies by 0.01 meV per spin, where those energies span 0.56 meV per spin. One of the orders lies 0.21 meV per spin below the calculated order.", "All of one atom's couplings add up to: Cr +0.11 meV.", "Cooled in UppASD, the model ends in another collinear order, 0.22 meV per spin below this order. That gain is 79.1% of the cooled state's energy. In that state the Cr–Cr pairs at 6.01 Å that are parallel in this order have a mean cosine of −1.00, and the Cr–Cr pairs at 6.90 Å that are parallel in this order have a mean cosine of −1.00.", "In a classical Monte Carlo (UppASD) the cooled state orders at 1.3 K, against 2.1 K in mean field. Since that state isn't the collinear order that was calculated, neither of its temperatures is given as a value.", "The remaining notes are on the crystal's structure and ground state.", "The crystal's relaxation moved far from the starting structure.", "The crystal's strongest bonds, judged by their lengths, formed chains before its relaxation, and now form a three-dimensional network.", "The magnetic order is undecided, since the lowest states are too close to rank with confidence.", "The gap depends on the order: in r²SCAN+U+rVV10 and on the same k-points, another state, with opposed spins and no net moment, has a gap that is 0.06 eV wider."]}, "run_times": {"this_property": ["r²SCAN+U+rVV10 single point, 2 runs (18 atoms, 36 k-points, spin-polarised): 20 to 31 s each on 4 vCPUs (AMD EPYC).", "r²SCAN+U+rVV10 single point, 12 runs (36 atoms, spin-polarised): from 12 s (18 k-points) to 23 s (24 k-points) on 16 vCPUs (AMD EPYC), summing to 3.2 min.", "UppASD, classical Heisenberg Monte Carlo temperature scan with the model's ground state (2 spins and 12 couplings per cell, supercells of some thousands of spins): 31 s on 16 vCPUs (AMD EPYC).", "Together these used 63 vCPU-minutes."]}}